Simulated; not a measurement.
{"formula": "BaPtAuSn2", "space_group": "P4/nmm", "property": "relaxed structure and formation energy", "method": {"name": "r²SCAN", "program": "our DFT code", "known_error": "On alloys and other crystals with few anions or none in our tests, it missed measured formation enthalpies by 0.05 eV per atom and volumes by 1.5% on average. Its competing phases and elements may have used any of our builds. Put on one zero, their energies agreed within 0.13 meV per atom in nine of ten, but about one magnetic run in fifty ended in another state."}, "notes": ["A learned potential took the relaxation's first steps, and DFT finished it. No distortion of lower symmetry was looked for, except any that an order of spins or orbitals brings, so the crystal may be unstable against one.", "The values with spin–orbit coupling rest on a further run, with no atom moved. All the others leave it out. In our tests on six compounds, our DFT code and VASP differed by 0.01 eV per atom on average in the coupling's effect on the formation energy.", "The hull is built from a list of measured and predicted phases of these elements, in the same method. Most of those were relaxed by a learned potential and then loosely by DFT, which in a few left the potential's cell as it was.", "In our tests the cohesive energies of 22 transition metals missed by 0.4 eV per atom on average, and a compound carries its elements' errors in proportion.", "The states at the Fermi level are averaged over about 0.1 eV.", "A label such as Sn1 counts that element's sites, in the structure's order.", "The formation energy is relative to bcc Ba, fcc Pt, fcc Au and grey Sn.", "Our list of phases has no other structure of this formula, so none was compared.", "r²SCAN puts grey tin, the reference for Sn, about 0.1 eV per atom too far below white tin, the metal (against the real difference in Mehl et al., arXiv:2010.07168). So a metal's formation energy can be about 0.1 eV too high for each Sn atom, as our fit to measured intermetallics also finds, with a wide scatter. That changes its energy above the hull only where elemental Sn is a competing phase."], "values": {"formation_energy_eV_per_atom": -0.777, "energy_above_hull_meV_per_atom": 0, "cohesive_energy_eV_per_atom": 4.31, "band_gap_eV": 0.0, "states_at_fermi_level_per_eV_per_atom": 0.46, "unenhanced_sommerfeld_coefficient_mJ_per_K2_per_mol_of_atoms": 1.09, "density_g_per_cm3": 10.13, "volume_Å3_per_atom": 25.14, "magnetic_order": "none", "formation_energy_with_spin_orbit_eV_per_atom": -0.766, "band_gap_with_spin_orbit_eV": 0.0, "states_at_fermi_level_with_spin_orbit_per_eV_per_atom": 0.44, "dimensions_of_bonding": 3, "is_polar": false, "nearest_neighbours_Å": {"Pt–Sn": 2.69, "Au–Sn": 2.82, "Ba–Au": 3.6}, "neighbours": {"Ba": "4 Au at 3.60 Å, 8 Sn (4 at 3.62 and 4 at 3.65 Å) and 4 Pt at 3.72 Å [1 more Sn at 4.12 Å]", "Pt": "5 Sn (1 at 2.69 and 4 at 2.72 Å) and 4 Ba at 3.72 Å", "Au": "4 Sn at 2.82 Å, 4 Au at 3.41 Å and 4 Ba at 3.60 Å", "Sn1": "4 Pt at 2.72 Å, 4 Sn at 3.41 Å and 4 Ba at 3.65 Å", "Sn2": "1 Pt at 2.69 Å, 4 Au at 2.82 Å and 4 Ba at 3.62 Å [1 more Ba at 4.12 Å]"}, "lowest_mixture_of_other_formulas": [{"formula": "BaAu2Sn2", "space_group": "P4/nmm", "share_of_atoms": 0.5, "formation_energy_eV_per_atom": -0.641}, {"formula": "BaPt2Sn2", "space_group": "P2_1/m", "share_of_atoms": 0.5, "formation_energy_eV_per_atom": -0.869, "structure_is_from": "OQMD"}], "energy_above_that_mixture_meV_per_atom": -21}, "structure": {"origin_choice": 2, "cell": {"a": 4.823, "c": 10.806}, "sites": [["Ba", "2c", 0.25, 0.25, 0.2468], ["Pt", "2c", 0.25, 0.25, 0.6168], ["Au", "2a", 0.75, 0.25, 0], ["Sn", "2b", 0.75, 0.25, 0.5], ["Sn", "2c", 0.25, 0.25, 0.8653]], "relaxed_in": "r²SCAN", "before_relaxation": {"source": "a calculated one from the Open Quantum Materials Database", "space_group": "P4/nmm", "origin_choice": 2, "cell": {"a": 4.852, "c": 10.892}, "sites": [["Ba", "2c", 0.25, 0.25, 0.2475], ["Pt", "2c", 0.25, 0.25, 0.6175], ["Au", "2a", 0.75, 0.25, 0], ["Sn", "2b", 0.75, 0.25, 0.5], ["Sn", "2c", 0.25, 0.25, 0.8651]]}}, "notes_on_the_results": {"notes": ["The relaxed crystal is itself among the listed phases, one from OQMD.", "No lower state came from starting with parallel spins."]}, "run_times": {"relaxation_and_ground_state": ["The learned potential PET-MAD, first guess at the structure, which DFT may not use (10 atoms): 12 s on 4 vCPUs (AMD EPYC).", "Our DFT code, r²SCAN single point, 5 runs (10 atoms): from 10 s (128 k-points, light settings) to 21 s (384 k-points) on 4 vCPUs (AMD EPYC), summing to 76 s.", "Our DFT code, r²SCAN relaxation (10 atoms, 144 k-points, 4 steps): 22 s on 4 vCPUs (AMD EPYC).", "Our DFT code, r²SCAN single point with band energies (10 atoms, 192 k-points, bands at 101 k-points): 12 s on 16 vCPUs (AMD EPYC).", "Our DFT code, r²SCAN single point with density of states (10 atoms, 72 k-points, 576-point k-mesh for the density of states): 24 s on 4 vCPUs (AMD EPYC).", "Our DFT code, r²SCAN+SOC single point with density of states (10 atoms, 72 k-points, 576-point k-mesh for the density of states): 23 s on 16 vCPUs (AMD EPYC).", "Together these used 18 vCPU-minutes."]}}